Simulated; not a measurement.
{"formula": "PtSi4P4", "space_group": "P1", "property": "band gap under pressure", "method": {"name": "r²SCAN, from cells of slightly less and more volume with the shape and atoms relaxed, at 0 K", "program": "dft", "known_error": "In our tests of r²SCAN on nine mostly stiff crystals without moments, the gap's dE/d ln V was on average 1.0 eV from the measured one and its dE/dP 7 meV per GPa, though a soft crystal's error per GPa can be many times that."}, "caution": "Some of these results are doubtful; see the notes after them.", "values": {"gap_slope_with_pressure_meV_per_GPa": null, "gap_slope_with_log_volume_eV": null, "least_direct_gap_slope_with_log_volume_eV": null, "hydrostatic_bulk_modulus_GPa": 106}, "structure": {"cell": {"a": 5.107, "b": 5.941, "c": 6.143, "alpha": 88.74, "beta": 72.29, "gamma": 66.12}, "sites": [["Pt", "1a", 0, 0, 0], ["Si", "1a", 0.2835, 0.3733, 0.386], ["Si", "1a", 0.4351, 0.6349, 0.8304], ["Si", "1a", 0.7073, 0.7799, 0.205], ["Si", "1a", 0.893, 0.0128, 0.6519], ["P", "1a", 0.2026, 0.0402, 0.3008], ["P", "1a", 0.4146, 0.2989, 0.7029], ["P", "1a", 0.6495, 0.4325, 0.0975], ["P", "1a", 0.8164, 0.687, 0.5401]], "relaxed_in": "r²SCAN", "starting_structure": "a calculated one from the Alexandria database"}, "ground_state": {"method": "r²SCAN", "program": "dft", "energy_above_hull_meV_per_atom": 79, "band_gap_eV": 0.06, "band_gap_with_spin_orbit_eV": 0.0, "magnetic_order": "none"}, "notes_on_the_results": {"notes": ["With 1% less and more volume (steps of 0.01 in ln V), and the shape and atoms relaxed, the pressure changes by +1.08 and −1.04 GPa, which is a bulk modulus of 106 GPa. Each 1% of volume changes a by 0.35%, b by 0.29% and c by 0.34%, and the angles too.", "The r²SCAN gap falls under 0.05 eV, which counts as none, when squeezed, so no slope is given. From the squeezed cell to the stretched one, the conduction bands begin 0.034, 0.061 and 0.085 eV above the top of the valence bands.", "Spin–orbit coupling closes the gap in r²SCAN, so these values, which leave it out, may be far off.", "The remaining notes are on the crystal's structure and ground state.", "In r²SCAN, a gap as narrow as this crystal's is often half the real one, or less."]}, "run_times": {"this_property": ["r²SCAN relaxation in a fixed cell, 9 runs (9 atoms, 270 k-points): from 9 s (1 step) to 25 s (5 steps) on 16 vCPUs (AMD EPYC), summing to 2.8 min.", "r²SCAN single point with band energies, 3 runs (9 atoms): from 11 s (144 k-points, bands at 439 k-points) to 19 s (270 k-points, bands at 747 k-points) on 16 vCPUs (AMD EPYC), summing to 42 s.", "Together these used 57 vCPU-minutes."]}}